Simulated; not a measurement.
{"formula": "C14H15N5S2", "space_group": "P-1", "property": "spin–orbit splittings at the band edges", "method": {"name": "r²SCAN with spin–orbit coupling", "program": "dft", "known_error": "In our tests on 11 semiconductors with no atom heavier than tellurium, r²SCAN's split-off energies were typically 5% under the measured ones (in Carrier and Wei, arXiv:cond-mat/0403409), while its gaps are usually too narrow, and its spin splittings have had only one test against measurement (Sakano et al., arXiv:1205.3005)."}, "notes": ["The bands, and so the gap, were made self-consistent with spin–orbit coupling, with no atom moved.", "The crystal has an inversion, which with time reversal keeps every level twofold, so no band's spins are split.", "Coordinates of k are in the reciprocal axes of the conventional cell.", "The remaining notes are on the crystal's structure and ground state.", "In a crystal of molecules, the gap in r²SCAN+rVV10 was typically 35 to 45% narrower than by G₀W₀ in our tests."], "values": {"r²SCAN_gap_without_the_coupling_eV": 2.13, "r²SCAN_gap_with_the_coupling_eV": 2.12, "valence_top_at": "near k = (0.37, −0.42, 0.17)", "conduction_bottom_at": "zone-boundary point k = (0, 0, 0.5)", "valence_spin_splitting_meV": 0, "valence_spin_splitting_coefficient_α_eV_Å": 0, "conduction_spin_splitting_meV": 0, "conduction_spin_splitting_coefficient_α_eV_Å": 0}, "structure": {"cell": {"a": 6.905, "b": 7.798, "c": 14.072, "alpha": 106.81, "beta": 89.43, "gamma": 95.58}, "sites": [["C", "2i", 0.0319, 0.4115, 0.338], ["C", "2i", 0.0485, 0.159, 0.4025], ["C", "2i", 0.1291, 0.269, 0.3472], ["C", "2i", 0.1293, 0.8084, 0.552], ["C", "2i", 0.1461, 0.5541, 0.6161], ["C", "2i", 0.1645, 0.7579, 0.1911], ["C", "2i", 0.2262, 0.6662, 0.5616], ["C", "2i", 0.2178, 0.8792, 0.893], ["C", "2i", 0.224, 0.0081, 0.8422], ["C", "2i", 0.2627, 0.0987, 0.04], ["C", "2i", 0.2598, 0.2287, 0.9894], ["C", "2i", 0.252, 0.4011, 0.6264], ["C", "2i", 0.2751, 0.4239, 0.0427], ["C", "2i", 0.4497, 0.6876, 0.2687], ["H", "2i", 0.096, 0.4981, 0.2957], ["H", "2i", 0.0593, 0.6844, 0.1333], ["H", "2i", 0.0933, 0.792, 0.2628], ["H", "2i", 0.1264, 0.0492, 0.4098], ["H", "2i", 0.1944, 0.8931, 0.509], ["H", "2i", 0.1539, 0.2914, 0.6387], ["H", "2i", 0.223, 0.883, 0.1769], ["H", "2i", 0.2691, 0.2456, 0.3127], ["H", "2i", 0.1946, 0.7371, 0.8532], ["H", "2i", 0.2124, 0.9701, 0.7618], ["H", "2i", 0.27, 0.4784, 0.9116], ["H", "2i", 0.2817, 0.139, 0.1201], ["H", "2i", 0.2792, 0.6712, 0.013], ["H", "2i", 0.3388, 0.3459, 0.5617], ["H", "2i", 0.3646, 0.6409, 0.5254], ["N", "2i", 0.2418, 0.9239, 0.9917], ["N", "2i", 0.245, 0.1832, 0.8906], ["N", "2i", 0.2663, 0.5347, 0.9861], ["N", "2i", 0.2955, 0.4622, 0.1386], ["N", "2i", 0.319, 0.6436, 0.1925], ["S", "2i", 0.415, 0.4945, 0.7336], ["S", "2i", 0.4774, 0.8874, 0.3527]], "relaxed_in": "r²SCAN+rVV10", "starting_structure": "a measured one from the Crystallography Open Database"}, "ground_state": {"method": "r²SCAN+rVV10", "program": "dft", "energy_above_hull_meV_per_atom": 237, "magnetic_order": "none"}, "notes_on_the_results": {"notes": ["Without the coupling, neither edge is a threefold level that lies clear of the other bands, so no split-off energy is given.", "The remaining notes are on the crystal's structure and ground state.", "Its volume ends 7% smaller than in the measured structure from which it began. The calculation leaves out thermal and zero-point expansion."]}, "run_times": {"this_property": ["r²SCAN single point, 2 runs (72 atoms): 9 s (18 k-points) and 27 s (60 k-points) on 16 vCPUs (Intel Xeon).", "r²SCAN single point with band energies, 2 runs (72 atoms, 18 k-points): 25 s (bands at 82 k-points) and 72 s (bands at 95 k-points) on 16 vCPUs (Intel Xeon).", "r²SCAN+SOC single point with band energies (72 atoms, 18 k-points, with a search for the band edges over many further k-points): 37 s on 16 vCPUs (Intel Xeon).", "Together these used 45 vCPU-minutes."]}}